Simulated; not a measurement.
{"formula": "Sr4Sb2N", "space_group": "I4/mmm", "property": "magnetic ground state among collinear orders", "method": {"name": "r²SCAN+rVV10", "program": "dft", "known_error": "On metals with no moment on V to Ni or in an f shell in our tests, it told rightly whether a magnet has a net moment or is an antiferromagnet in 4 of 7, gave moments to 7 of 18 that have no magnetic order, and made weak magnets' moments several times too large. Its competing phases and elements may have used any of our builds. Put on one zero, their energies agreed within 0.13 meV per atom in nine of ten, but about one magnetic run in fifty ended in another state."}, "notes": ["The moments are spins alone, and a site's is that within a sphere whose radius is about 0.4 of its atom's shortest bond.", "The values with spin–orbit coupling rest on a further run, with no atom moved and the spins started along c. All the others leave it out."], "caution": "Some of these results are doubtful; see the notes after them.", "values": {"magnetic_order": "ferromagnetic", "kind_of_order_is_decided_in_this_method": false, "net_moment_μB_per_formula_unit": 0.34, "magnetisation_T": 0.018, "site_moments_μB": {"N": 0.34}, "spin_polarisation_at_fermi_level_percent": -22, "with_spin_orbit": {"sizes_of_spin_moments_μB": {"N": 0.37}, "net_spin_moment_μB_per_formula_unit": 0.41}, "without_it_on_the_same_k_points": {"sizes_of_spin_moments_μB": {"N": 0.41}, "net_spin_moment_μB_per_formula_unit": 0.46}, "list_of_orders": [{"order": "spins opposed in none of the N–N pairs at 5.04 Å and all at 9.23 Å", "energy_meV_per_magnetic_atom": -1.8}, {"order": "parallel spins", "energy_meV_per_magnetic_atom": 0}, {"order": "spins opposed in none of the N–N pairs at 5.04 Å and half at 9.23 Å", "energy_meV_per_magnetic_atom": 0.3}, {"order": "spins opposed in half of the N–N pairs at 5.04 Å and half at 9.23 Å (0.2 μB on N)", "energy_meV_per_magnetic_atom": 4.7}]}, "structure": {"cell": {"a": 5.039, "c": 17.026}, "sites": [["Sr", "4c", 0, 0.5, 0], ["Sr", "4e", 0, 0, 0.1642], ["Sb", "4e", 0, 0, 0.3616], ["N", "2a", 0, 0, 0]], "relaxed_in": "r²SCAN+rVV10", "starting_structure": "a calculated one from the Alexandria database"}, "ground_state": {"method": "r²SCAN+rVV10", "program": "dft", "energy_above_hull_meV_per_atom": 60}, "notes_on_the_results": {"notes": ["By their coarse meshes of k-points, the list's energies can be several meV off.", "The polarisation is averaged over about 0.1 eV, and is negative since it favours the minority spin.", "The magnetic order is undecided, since the lowest states are too close to rank with confidence. One of them has opposed spins and no net moment, and the values are for another. DFT often gives a metal weak moments that the real one lacks, so this one's may not be real.", "This is the lowest state found from seven collinear starts. The list's distances and energies, per N, are from rougher runs with fewer k-points, on the structure relaxed from parallel spins. With the full k-points, and relaxed only where that promised a gain, the best other state lies 0.4 meV per N higher. The list leaves out the state without moments, which lies at +10.2.", "Its states at the Fermi level have no value with spin–orbit coupling, since the ground state and the further runs with it and without it don't all have the same net moment, which may or may not be the coupling's doing."]}}